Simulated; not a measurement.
{"formula": "CuAgGa2Po2Se2", "space_group": "C2", "property": "relaxed structure and formation energy", "method": {"name": "r²SCAN+rVV10", "program": "our DFT code", "known_error": "On compounds with a large volume per atom in our tests, it missed measured formation enthalpies by 0.06 eV per atom and volumes by 1.7% on average."}, "notes": ["A learned potential took the relaxation's first steps, and DFT finished it. No distortion of lower symmetry was looked for, except any that an order of spins or orbitals brings, so the crystal may be unstable against one.", "The values with spin–orbit coupling rest on a further run, with no atom moved. All the others leave it out. In our tests on six compounds, our DFT code and VASP differed by 0.01 eV per atom on average in the coupling's effect on the formation energy.", "The hull is built from a list of measured and predicted phases of these elements, in the same method. Most of those were relaxed by a learned potential and then loosely by DFT, which in a few left the potential's cell as it was.", "In our tests the cohesive energies of 22 transition metals missed by 0.4 eV per atom on average, and a compound carries its elements' errors in proportion.", "Without spin–orbit coupling, which lowers free atoms of Tl, Pb, Bi and Po, the cohesive energy is too high.", "The density takes Po's mass number as 209.", "A label such as Ga1 counts that element's sites, in the structure's order.", "Our list of phases has no other structure of this formula, so none was compared.", "Nearly all the compounds of Po from which the hull is built are copies of like elements' compounds, so a missing competing phase is likelier than usual.", "Polonium has no stable isotope, so this crystal is radioactive.", "r²SCAN+rVV10 puts Cu's and Ag's filled d levels too high, so such a compound's gap is typically 0.6 to 1.1 eV too narrow, and can close."], "caution": "Some of these results are doubtful; see the notes after them.", "values": {"formation_energy_eV_per_atom": -0.271, "energy_above_hull_meV_per_atom": 78, "cohesive_energy_eV_per_atom": 3.23, "band_gap_eV": 0.0, "states_at_fermi_level_per_eV_per_atom": 0.002, "unenhanced_sommerfeld_coefficient_mJ_per_K2_per_mol_of_atoms": 0.005, "density_g_per_cm3": 6.83, "volume_Å3_per_atom": 26.94, "magnetic_order": "none", "formation_energy_with_spin_orbit_eV_per_atom": -0.228, "band_gap_with_spin_orbit_eV": 0.0, "states_at_fermi_level_with_spin_orbit_per_eV_per_atom": 0.0, "dimensions_of_bonding": 3, "is_polar": true, "nearest_neighbours_Å": {"Cu–Se": 2.42, "Ga–Se": 2.46, "Ag–Se": 2.6, "Cu–Po": 2.68}, "neighbours": {"Cu": "2 Se at 2.42 Å (127° apart) and 2 Po at 2.68 Å", "Ag": "2 Se at 2.60 Å and 2 Po at 2.86 Å", "Ga1": "2 Se at 2.49 Å and 2 Po at 2.70 Å", "Ga2": "2 Se at 2.46 Å and 2 Po at 2.69 Å", "Po": "1 Cu at 2.68 Å, 2 Ga at 2.69 and 2.70 Å and 1 Ag at 2.86 Å", "Se": "1 Cu at 2.42 Å, 2 Ga at 2.46 and 2.49 Å and 1 Ag at 2.60 Å"}, "shortest_distances_of_other_pairs_Å": {"Cu–Ag": 3.7, "Ag–Ga": 3.98, "Cu–Ga": 4.0}, "lowest_mixture_of_other_formulas": [{"formula": "CuGaSe2", "space_group": "I-42d", "share_of_atoms": 0.417, "formation_energy_eV_per_atom": -0.561, "structure_is_from": "the Materials Project"}, {"formula": "Ga2Po5", "space_group": "I4/m", "share_of_atoms": 0.35, "formation_energy_eV_per_atom": -0.164, "structure_is_by_analogy": true}, {"formula": "Ag", "share_of_atoms": 0.125}, {"formula": "GaSe", "space_group": "R3m", "share_of_atoms": 0.083, "formation_energy_eV_per_atom": -0.676, "structure_is_from": "the Materials Project"}, {"formula": "Cu5Ga", "space_group": "P-62m", "share_of_atoms": 0.025, "formation_energy_eV_per_atom": -0.081, "structure_is_by_analogy": true}], "energy_above_that_mixture_meV_per_atom": 78}, "structure": {"cell": {"a": 8.44, "b": 11.849, "c": 5.914, "beta": 133.22}, "sites": [["Cu", "2a", 0, 0, 0], ["Ag", "2b", 0, 0.1883, 0.5], ["Ga", "2a", 0, 0.4751, 0], ["Ga", "2b", 0, 0.7157, 0.5], ["Po", "4c", 0.2397, 0.8529, 0.4719], ["Se", "4c", 0.2247, 0.5915, 0.9583]], "relaxed_in": "r²SCAN+rVV10", "before_relaxation": {"source": "a guess, made by putting other elements into another crystal's structure, with its cell estimated from like compounds, by learned potentials and a fit to DFT's volumes", "space_group": "C2", "cell": {"a": 8.543, "b": 11.921, "c": 6.032, "beta": 133.94}, "sites": [["Cu", "2a", 0, 0, 0], ["Ag", "2b", 0, 0.19, 0.5], ["Ga", "2a", 0, 0.4748, 0], ["Ga", "2b", 0, 0.7162, 0.5], ["Po", "4c", 0.2386, 0.8528, 0.4752], ["Se", "4c", 0.2252, 0.5909, 0.9573]]}}, "notes_on_the_results": {"notes": ["The states at the Fermi level are averaged over about 0.1 eV. The mesh of k-points doesn't resolve so few, so they and the Sommerfeld coefficient are only rough.", "The formation energy is relative to fcc Cu, fcc Ag, α-Ga, simple cubic Po and trigonal Se.", "The relaxed crystal is itself among the listed phases, one built by analogy with a form of AgCuGa₂Te₂Se₂.", "No moments survive from a start with parallel spins.", "Any gap is under 0.05 eV, as the valence and conduction bands touch or nearly do.", "With spin–orbit coupling any gap is at most 0.05 eV."]}, "run_times": {"relaxation_and_ground_state": ["The learned potential PET-MAD, first guess at the structure, which DFT may not use (8 atoms): 15 s on 4 vCPUs (AMD EPYC).", "Our DFT code, r²SCAN+rVV10 single point, 2 runs (8 atoms): 47 s (144 k-points, light settings) and 82 s (45 k-points, spin-polarised) on 4 vCPUs (Intel Xeon).", "Our DFT code, r²SCAN+rVV10 single point, 2 runs (8 atoms): 36 s (432 k-points) and 38 s (144 k-points, spin-polarised, light settings) on 16 vCPUs.", "Our DFT code, r²SCAN+rVV10 relaxation (8 atoms, 189 k-points, 9 steps): 6.7 min on 16 vCPUs (Intel Xeon).", "Our DFT code, r²SCAN+rVV10 single point with band energies, 3 runs (8 atoms, 224 k-points): from 30 s (bands at 8 k-points) to 74 s (bands at 315 k-points) on 16 vCPUs (Intel Xeon), summing to 2.4 min.", "Our DFT code, r²SCAN+rVV10 single point with density of states (8 atoms, 112 k-points, 896-point k-mesh for the density of states): 50 s on 16 vCPUs (Intel Xeon).", "Our DFT code, r²SCAN+rVV10+SOC single point with density of states (8 atoms, 112 k-points, 896-point k-mesh for the density of states): 7.4 min on 16 vCPUs (Intel Xeon).", "Our DFT code, r²SCAN+rVV10+SOC single point with band energies, 2 runs (8 atoms, 112 k-points): 73 s (bands at 10 k-points) and 6.2 min (with a search for the band edges over many further k-points) on 16 vCPUs (Intel Xeon).", "Together these used 7.1 vCPU-hours."]}}